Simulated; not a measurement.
{"formula": "Mg4Rh2CuAu", "space_group": "R-3m", "property": "electric field gradients and quadrupole couplings", "method": {"name": "r²SCAN", "program": "dft", "known_error": "In our tests on 74 crystals, 83 quadrupole couplings of various elements lay typically 10% from the measured ones, and within 25% four times in five, though small ones can be far off."}, "notes": ["Spin–orbit coupling is left out, which can move the gradients at and beside Au. In our tests it moved some heavy elements' by next to nothing, and Bi's in Bi₂Se₃ by over half."], "caution": "Some of these results are doubtful; see the notes after them.", "structure": {"cell": {"a": 4.425, "c": 21.698}, "sites": [["Mg", "6c", 0, 0, 0.1229], ["Mg", "6c", 0, 0, 0.3732], ["Rh", "6c", 0, 0, 0.2505], ["Cu", "3a", 0, 0, 0], ["Au", "3b", 0, 0, 0.5]], "relaxed_in": "r²SCAN", "starting_structure": "a calculated one from the Alexandria database"}, "values": {"sites": null}, "ground_state": {"method": "r²SCAN", "program": "dft", "energy_above_hull_meV_per_atom": 36, "magnetic_order": "none"}, "notes_on_the_results": {"notes": ["The gradients are for atoms at rest. Vzz is the tensor's principal value of largest size, in 10²¹ V/m², and η its asymmetry. C_Q is the size of eQVzz/h, for ¹⁹⁷Au, which has spin 3/2 and Q = +547 mb (Stone, IAEA, INDC(NDS)-0833, 2021). A site's number counts its element's sites in the structure's order. None is given as a value, since a gradient at Au didn't settle.", "The gradient at Au didn't settle, since its Vzz of about −0.46 changes by 0.23 on a coarser mesh of k-points.", "Vzz at other sites: Mg1 +0.22, Mg2 −0.20, Rh −0.06, Cu +0.06. Vzz at Rh is unsure, since it changes much with the k-points.", "At another element's site that isn't called unsure, a coarser mesh of k-points may change the gradient by up to a quarter, or by 0.04 × 10²¹ V/m² where it is small."]}, "run_times": {"this_property": ["r²SCAN single point with electric field gradients, 2 runs (8 atoms, 800 eV cutoff): 23 s (1,728 k-points) and 40 s (4,000 k-points) on 16 vCPUs (AMD EPYC)."]}}